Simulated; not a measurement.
{"material": "Si₀.₁₅₆₂₅Ge₀.₈₄₃₇₅/Ge on Ge(001)", "family": "junctions of silicon, germanium and tin", "design": {"substrate": "Ge", "face": "001", "first": "Si0.15625Ge0.84375", "second": "Ge"}, "junction": "Si₀.₁₅₆₂₅Ge₀.₈₄₃₇₅/Ge on Ge(001)", "substrate": "Ge", "face": "001", "method": "VASP. Each layer is strained to the substrate's lattice and relaxed in r²SCAN+rVV10. Its band edges are HSE06's, plus the shift that spin–orbit coupling gives the valence edge in r²SCAN. A superlattice of the two, relaxed in r²SCAN, lines them up. An alloy's conduction edge is the centre of its lowest unfolded valley. Its valence edge comes from the centre of its cell's three top levels, split again by the standard three-band formula, with its parents' calculated splitting under this strain and the cell's own strength of spin–orbit coupling.", "check_against_measurements": {"summary": "Against 19 measured junctions on (001), the barrier for holes missed by 0.10 eV on average, which passed narrowly. Most were measured by only one laboratory each, 17 have pure silicon as one side, and only three differ in tin, by up to 10%. The four barriers for electrons all join silicon to alloys with at most 35% germanium, so those in germanium-rich or tin alloys are unchecked, as are junctions of germanium with its tin alloys, the (110) face and the gaps.", "properties": {"barrier for holes": {"bar": "met", "least_change_taken_as_resolved": "0.2 eV"}, "barrier for electrons": {"bar": "missed, with only four measured junctions against the six needed, though those were 0.05 eV off on average", "least_change_taken_as_resolved": "0.2 eV"}}}, "limits": "The atoms are at rest and the interfaces abrupt. Each layer is taken as coherent and uniform, whether or not it could be grown so. This method's gaps are mostly too small, by up to about 0.3 eV in cubic III–V compounds, 0.5 in cubic II–VI ones and 0.9 in ZnO, so it can close a narrow gap that is really open. Against the centre of the top levels in cells of 256 atoms, in r²SCAN without spin–orbit coupling, an alloy's valence edge was mostly within 0.04 eV, but up to 0.12 too low in alloys of very unlike anions, whose highest, partly localised level lay up to 0.18 above it. The small cell also mixes the valleys, so the conduction edge can lie 0.3 eV above the cell's lowest level, and is then uncertain by about 0.1.", "definition": "A barrier is the step in energy that a carrier meets in passing from the first layer into the second, as the mean of the superlattice's two interfaces. For electrons it is the second layer's conduction edge less the first's, and for holes the first layer's valence edge less the second's.", "barriers_eV": {"HSE06": {"electrons": -0.029, "holes": -0.065}, "HSE06 with spin–orbit coupling": {"electrons": -0.029, "holes": -0.099}}, "alignment_as_calculated": "of type I, with both carriers in the second layer, though its smaller barrier is near enough to zero for the method's error to change the type", "first_layer": {"material": "Si0.15625Ge0.84375", "cell": "one special quasirandom structure of 32 atoms", "unstrained_a_by_Vegards_law_A": 5.616, "mean_strain_in_plane_percent": 0.61, "strain_along_growth_axis_percent": -0.6, "mean_tensile_stress_in_plane_GPa": 1.0, "mean_bond_lengths_A": {"Ge–Ge": 2.449, "Si–Ge": 2.409, "Si–Si": 2.371}, "band_gap_eV": {"HSE06": 0.906, "HSE06 with spin–orbit coupling": 0.844}, "HSE06_valleys_above_conduction_edge_eV": {"L": [0.0, 0.01, 0.0, 0.01], "Δ": [0.13, 0.13, 0.0], "X": [0.24, 0.26, 0.14], "Γ": [0.35]}, "splitting_of_top_two_valence_bands_from_its_parents_under_this_strain_eV": 0.058, "small_cells_own_highest_level_above_the_valence_edge_eV": 0.003, "structure_before_relaxing": {"cell_A": [[7.99, 0.0, 0.0], [0.0, 7.99, 0.0], [0.0, 0.0, 11.168]], "symbols": ["Si", "Ge", "Ge", "Ge", "Si", "Ge", "Ge", "Ge", "Ge", "Ge", "Ge", "Ge", "Si", "Ge", "Ge", "Ge", "Ge", "Ge", "Si", "Si", "Ge", "Ge", "Ge", "Ge", "Ge", "Ge", "Ge", "Ge", "Ge", "Ge", "Ge", "Ge"], "positions_A": [[0.0, 0.0, 0.698], [1.998, 0.0, 2.094], [1.998, 1.998, 3.49], [0.0, 1.998, 4.886], [0.0, 0.0, 6.282], [1.998, 0.0, 7.678], [1.998, 1.998, 9.074], [0.0, 1.998, 10.47], [0.0, 3.995, 0.698], [1.998, 3.995, 2.094], [1.998, 5.993, 3.49], [0.0, 5.993, 4.886], [0.0, 3.995, 6.282], [1.998, 3.995, 7.678], [1.998, 5.993, 9.074], [0.0, 5.993, 10.47], [3.995, 0.0, 0.698], [5.993, 0.0, 2.094], [5.993, 1.998, 3.49], [3.995, 1.998, 4.886], [3.995, 0.0, 6.282], [5.993, 0.0, 7.678], [5.993, 1.998, 9.074], [3.995, 1.998, 10.47], [3.995, 3.995, 0.698], [5.993, 3.995, 2.094], [5.993, 5.993, 3.49], [3.995, 5.993, 4.886], [3.995, 3.995, 6.282], [5.993, 3.995, 7.678], [5.993, 5.993, 9.074], [3.995, 5.993, 10.47]]}, "structure_after_relaxing": {"cell_A": [[7.99, 0.0, 0.0], [0.0, 7.99, 0.0], [0.0, 0.0, 11.165]], "symbols": ["Si", "Ge", "Ge", "Ge", "Si", "Ge", "Ge", "Ge", "Ge", "Ge", "Ge", "Ge", "Si", "Ge", "Ge", "Ge", "Ge", "Ge", "Si", "Si", "Ge", "Ge", "Ge", "Ge", "Ge", "Ge", "Ge", "Ge", "Ge", "Ge", "Ge", "Ge"], "positions_A": [[-0.005, 0.009, 0.712], [1.97, 0.006, 2.082], [2.013, 1.993, 3.518], [-0.028, 1.998, 4.908], [-0.004, 0.005, 6.274], [1.973, 0.009, 7.64], [1.983, 1.993, 9.065], [-0.0, 1.969, 10.492], [-0.005, 3.986, 0.712], [1.997, 3.99, 2.106], [1.984, 5.998, 3.495], [-0.001, 5.993, 4.932], [-0.004, 3.99, 6.275], [1.969, 3.986, 7.647], [1.987, 5.997, 9.059], [-0.005, 6.021, 10.498], [4.0, 0.004, 0.703], [6.02, 0.032, 2.107], [5.979, 1.993, 3.517], [4.022, 1.993, 4.856], [4.001, 0.032, 6.251], [6.018, 0.004, 7.647], [6.007, 1.993, 9.065], [3.995, 1.997, 10.453], [3.999, 3.991, 0.703], [5.992, 3.963, 2.129], [6.006, 5.997, 3.495], [3.996, 5.997, 4.877], [4.0, 3.963, 6.251], [6.022, 3.991, 7.654], [6.003, 5.997, 9.059], [3.999, 5.993, 10.459]]}}, "second_layer": {"material": "Ge", "cell": "four atoms", "unstrained_a_by_Vegards_law_A": 5.65, "mean_strain_in_plane_percent": 0.0, "strain_along_growth_axis_percent": 0.0, "mean_tensile_stress_in_plane_GPa": -0.0, "mean_bond_lengths_A": {"Ge–Ge": 2.447}, "band_gap_eV": {"HSE06": 0.812, "HSE06 with spin–orbit coupling": 0.716}, "HSE06_valleys_above_conduction_edge_eV": {"L": [-0.0, -0.0, 0.0, 0.0], "Γ": [0.09], "Δ": [0.24, 0.24, 0.24], "X": [0.44, 0.44, 0.44]}, "r2SCAN_splitting_of_top_two_valence_bands_eV": 0.0, "structure_before_relaxing": {"cell_A": [[3.995, 0.0, 0.0], [0.0, 3.995, 0.0], [0.0, 0.0, 5.65]], "symbols": ["Ge", "Ge", "Ge", "Ge"], "positions_A": [[0.0, 0.0, 0.706], [1.998, 0.0, 2.119], [1.998, 1.998, 3.531], [0.0, 1.998, 4.944]]}, "structure_after_relaxing": {"cell_A": [[3.995, 0.0, 0.0], [0.0, 3.995, 0.0], [0.0, 0.0, 5.65]], "symbols": ["Ge", "Ge", "Ge", "Ge"], "positions_A": [[0.0, 0.0, 0.706], [1.998, 0.0, 2.119], [1.998, 1.998, 3.531], [0.0, 1.998, 4.944]]}}, "superlattice_before_relaxing": {"cell_A": [[7.99, 0.0, 0.0], [0.0, 7.99, 0.0], [0.0, 0.0, 33.697]], "symbols": ["Si", "Ge", "Ge", "Ge", "Si", "Ge", "Ge", "Ge", "Ge", "Ge", "Ge", "Ge", "Si", "Ge", "Ge", "Ge", "Ge", "Ge", "Si", "Si", "Ge", "Ge", "Ge", "Ge", "Ge", "Ge", "Ge", "Ge", "Ge", "Ge", "Ge", "Ge", "Si", "Ge", "Ge", "Ge", "Ge", "Ge", "Ge", "Ge", "Ge", "Ge", "Si", "Si", "Ge", "Ge", "Ge", "Ge", "Ge", "Ge", "Ge", "Ge", "Ge", "Ge", "Ge", "Ge", "Ge", "Ge", "Ge", "Ge", "Ge", "Ge", "Ge", "Ge", "Ge", "Ge", "Ge", "Ge", "Ge", "Ge", "Ge", "Ge", "Ge", "Ge", "Ge", "Ge", "Ge", "Ge", "Ge", "Ge", "Ge", "Ge", "Ge", "Ge", "Ge", "Ge", "Ge", "Ge", "Ge", "Ge", "Ge", "Ge", "Ge", "Ge", "Ge", "Ge"], "positions_A": [[7.985, 0.009, 0.712], [1.97, 0.006, 2.082], [2.013, 1.993, 3.518], [7.963, 1.998, 4.908], [7.986, 0.005, 6.274], [1.973, 0.009, 7.64], [1.983, 1.993, 9.065], [7.99, 1.969, 10.492], [7.985, 3.986, 0.712], [1.997, 3.99, 2.106], [1.984, 5.998, 3.495], [7.989, 5.993, 4.932], [7.986, 3.99, 6.275], [1.969, 3.986, 7.647], [1.987, 5.997, 9.059], [7.986, 6.021, 10.498], [4.0, 0.004, 0.703], [6.02, 0.032, 2.107], [5.979, 1.993, 3.517], [4.022, 1.993, 4.856], [4.001, 0.032, 6.251], [6.018, 0.004, 7.647], [6.007, 1.993, 9.065], [3.995, 1.997, 10.453], [3.999, 3.991, 0.703], [5.992, 3.963, 2.129], [6.006, 5.997, 3.495], [3.996, 5.997, 4.877], [4.0, 3.963, 6.251], [6.022, 3.991, 7.654], [6.003, 5.997, 9.059], [3.999, 5.993, 10.459], [7.985, 0.009, 11.877], [1.97, 0.006, 13.247], [2.013, 1.993, 14.683], [7.963, 1.998, 16.073], [7.985, 3.986, 11.876], [1.997, 3.99, 13.271], [1.984, 5.998, 14.659], [7.989, 5.993, 16.097], [4.0, 0.004, 11.868], [6.02, 0.032, 13.271], [5.979, 1.993, 14.682], [4.022, 1.993, 16.021], [3.999, 3.991, 11.868], [5.992, 3.963, 13.294], [6.006, 5.997, 14.66], [3.996, 5.997, 16.042], [7.99, 7.99, 17.454], [1.998, 7.99, 18.866], [1.998, 1.998, 20.279], [7.99, 1.998, 21.691], [7.99, 7.99, 23.104], [1.998, 7.99, 24.516], [1.998, 1.998, 25.929], [7.99, 1.998, 27.341], [7.99, 7.99, 28.754], [1.998, 7.99, 30.166], [1.998, 1.998, 31.579], [7.99, 1.998, 32.991], [7.99, 3.995, 17.454], [1.998, 3.995, 18.866], [1.998, 5.993, 20.279], [7.99, 5.993, 21.691], [7.99, 3.995, 23.104], [1.998, 3.995, 24.516], [1.998, 5.993, 25.929], [7.99, 5.993, 27.341], [7.99, 3.995, 28.754], [1.998, 3.995, 30.166], [1.998, 5.993, 31.579], [7.99, 5.993, 32.991], [3.995, 7.99, 17.454], [5.993, 7.99, 18.866], [5.993, 1.998, 20.279], [3.995, 1.998, 21.691], [3.995, 7.99, 23.104], [5.993, 7.99, 24.516], [5.993, 1.998, 25.929], [3.995, 1.998, 27.341], [3.995, 7.99, 28.754], [5.993, 7.99, 30.166], [5.993, 1.998, 31.579], [3.995, 1.998, 32.991], [3.995, 3.995, 17.454], [5.993, 3.995, 18.866], [5.993, 5.993, 20.279], [3.995, 5.993, 21.691], [3.995, 3.995, 23.104], [5.993, 3.995, 24.516], [5.993, 5.993, 25.929], [3.995, 5.993, 27.341], [3.995, 3.995, 28.754], [5.993, 3.995, 30.166], [5.993, 5.993, 31.579], [3.995, 5.993, 32.991]]}, "superlattice_after_relaxing": {"cell_A": [[7.99, 0.0, 0.0], [0.0, 7.99, 0.0], [0.0, 0.0, 33.697]], "symbols": ["Si", "Ge", "Ge", "Ge", "Si", "Ge", "Ge", "Ge", "Ge", "Ge", "Ge", "Ge", "Si", "Ge", "Ge", "Ge", "Ge", "Ge", "Si", "Si", "Ge", "Ge", "Ge", "Ge", "Ge", "Ge", "Ge", "Ge", "Ge", "Ge", "Ge", "Ge", "Si", "Ge", "Ge", "Ge", "Ge", "Ge", "Ge", "Ge", "Ge", "Ge", "Si", "Si", "Ge", "Ge", "Ge", "Ge", "Ge", "Ge", "Ge", "Ge", "Ge", "Ge", "Ge", "Ge", "Ge", "Ge", "Ge", "Ge", "Ge", "Ge", "Ge", "Ge", "Ge", "Ge", "Ge", "Ge", "Ge", "Ge", "Ge", "Ge", "Ge", "Ge", "Ge", "Ge", "Ge", "Ge", "Ge", "Ge", "Ge", "Ge", "Ge", "Ge", "Ge", "Ge", "Ge", "Ge", "Ge", "Ge", "Ge", "Ge", "Ge", "Ge", "Ge", "Ge"], "positions_A": [[7.984, 0.013, 0.702], [1.967, 0.009, 2.077], [2.012, 1.994, 3.514], [7.963, 1.998, 4.905], [7.987, 0.005, 6.269], [1.973, 0.009, 7.635], [1.983, 1.994, 9.06], [7.99, 1.97, 10.491], [7.984, 3.982, 0.701], [1.994, 3.989, 2.1], [1.982, 5.999, 3.487], [7.99, 5.993, 4.926], [7.987, 3.991, 6.269], [1.969, 3.987, 7.642], [1.986, 5.997, 9.054], [7.986, 6.02, 10.497], [4.0, 0.006, 0.704], [6.022, 0.035, 2.103], [5.98, 1.994, 3.515], [4.022, 1.993, 4.852], [4.0, 0.031, 6.246], [6.019, 0.004, 7.642], [6.008, 1.994, 9.06], [3.995, 1.997, 10.445], [4.001, 3.99, 0.703], [5.994, 3.961, 2.126], [6.008, 5.998, 3.488], [3.995, 5.998, 4.869], [4.001, 3.965, 6.245], [6.024, 3.992, 7.648], [6.004, 5.997, 9.055], [3.999, 5.993, 10.451], [7.986, 0.009, 11.878], [1.976, 0.006, 13.244], [2.023, 1.992, 14.681], [7.961, 1.997, 16.043], [7.986, 3.987, 11.881], [2.004, 3.99, 13.27], [1.994, 6.0, 14.659], [7.989, 5.993, 16.071], [3.999, 0.004, 11.858], [6.014, 0.032, 13.266], [5.97, 1.992, 14.677], [4.024, 1.99, 16.035], [3.999, 3.991, 11.859], [5.985, 3.964, 13.293], [5.996, 5.999, 14.658], [3.996, 6.001, 16.061], [7.985, 7.998, 17.469], [2.005, 8.004, 18.863], [2.0, 1.998, 20.288], [7.991, 1.998, 21.697], [7.991, 7.986, 23.104], [1.997, 7.988, 24.521], [1.997, 1.998, 25.933], [7.991, 1.998, 27.346], [7.991, 7.988, 28.756], [1.997, 7.986, 30.171], [1.993, 1.992, 31.582], [7.989, 1.968, 33.001], [7.985, 3.987, 17.468], [2.008, 3.982, 18.857], [2.006, 5.991, 20.262], [7.994, 5.991, 21.679], [7.991, 3.998, 23.104], [1.997, 3.996, 24.52], [1.997, 5.991, 25.934], [7.99, 5.992, 27.345], [7.991, 3.996, 28.759], [1.99, 3.999, 30.182], [1.99, 5.998, 31.601], [7.982, 6.022, 33.027], [4.002, 8.025, 17.443], [5.987, 7.996, 18.875], [5.991, 1.998, 20.29], [3.995, 1.997, 21.702], [3.994, 7.988, 23.109], [5.993, 7.988, 24.52], [5.993, 1.998, 25.933], [3.994, 2.0, 27.349], [3.993, 7.987, 28.757], [5.992, 7.988, 30.166], [5.996, 1.992, 31.58], [3.995, 1.996, 32.984], [4.002, 3.961, 17.428], [5.984, 3.989, 18.87], [5.984, 5.991, 20.277], [3.992, 5.992, 21.694], [3.994, 3.996, 23.109], [5.994, 3.996, 24.519], [5.992, 5.991, 25.934], [3.995, 5.989, 27.347], [3.994, 3.997, 28.77], [5.999, 3.996, 30.177], [5.999, 5.998, 31.587], [4.002, 5.994, 32.996]]}, "run_times": ["r²SCAN+rVV10 relaxation of a strained layer in VASP, 2 runs (4 to 32 atoms): 76 to 1,433 s each on 16 vCPUs (Intel Xeon).", "r²SCAN and HSE06 levels of a strained layer in VASP, 2 runs (4 to 32 atoms): 237 to 3,669 s each on 16 vCPUs (AMD EPYC, Intel Xeon).", "r²SCAN levels of a strained layer, without and with spin–orbit coupling, in VASP, 2 runs (4 to 32 atoms): 44 to 1,397 s each on 16 vCPUs (AMD EPYC).", "r²SCAN relaxation of the superlattice in VASP (96 atoms): 1,988 s on 60 vCPUs (Intel Xeon)."]}